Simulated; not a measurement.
{"formula": "C14H10CdO6", "space_group": "P2/c", "property": "effective masses", "method": {"name": "r²SCAN+rVV10 without spin–orbit coupling or phonons, as the bare bands' conductivity masses, averaged over each edge's carriers at 300 K", "program": "The DFT code and BoltzTraP2 26.3.1"}, "notes": ["A carrier's mass is the harmonic mean over directions.", "The distance to the next band is the least at one k-point, among the states within 0.1 eV of the edge.", "A density-of-states mass gives the effective density of states at 300 K, and can lie under the conductivity mass where a band isn't parabolic.", "Coordinates of k are in the reciprocal axes of the conventional cell.", "The remaining notes are on the crystal's structure and ground state.", "The gap in r²SCAN+rVV10 is typically 20 to 30% too narrow, by our tests."], "caution": "Some of these results are doubtful; see the notes after them.", "values": {"electron_mass_mₑ": 3.4, "electron_masses_by_direction_mₑ": {"at 9° from the normal to the bc plane": 1.9, "at 9° from c": 4.0, "along b": 11}, "electron_mass_within_layers_mₑ": 2.5, "electron_density_of_states_mass_mₑ": 3.9, "effective_density_of_conduction_states_at_300_K_per_cm3": 2e+20, "conduction_bottom_at": "Γ", "distance_to_the_next_conduction_band_eV": 0.12, "hole_mass_mₑ": 12, "hole_masses_by_direction_mₑ": {"at 4° from c": 5.5, "at 4° from the normal to the bc plane": 20, "along b": 44}, "hole_mass_within_layers_mₑ": 8.7, "hole_density_of_states_mass_mₑ": 7.1, "effective_density_of_valence_states_at_300_K_per_cm3": 4.7e+20, "valence_top_at": "zone-boundary point k = (0.5, 0, 0)", "distance_to_the_next_valence_band_eV": 0.0}, "structure": {"cell": {"a": 14.211, "b": 6.393, "c": 6.914, "beta": 101.05}, "sites": [["Cd", "2e", 0, 0.1537, 0.25], ["H", "4g", 0.0357, 0.4019, 0.849], ["H", "4g", 0.1782, 0.4655, 0.124], ["H", "4g", 0.3254, 0.0715, 0.4598], ["H", "4g", 0.334, 0.3607, 0.7476], ["H", "4g", 0.4815, 0.1055, 0.0814], ["C", "4g", 0.15, 0.0743, 0.9695], ["C", "4g", 0.242, 0.1837, 0.0377], ["C", "4g", 0.2446, 0.3858, 0.1152], ["C", "4g", 0.3279, 0.0834, 0.0246], ["C", "4g", 0.3313, 0.4835, 0.1855], ["C", "4g", 0.4148, 0.1811, 0.0925], ["C", "4g", 0.4164, 0.3787, 0.1783], ["O", "2e", 0, 0.5031, 0.25], ["O", "2f", 0.5, 0.4848, 0.25], ["O", "4g", 0.0707, 0.171, 0.966], ["O", "4g", 0.1511, 0.1127, 0.4121]], "relaxed_in": "r²SCAN+rVV10", "starting_structure": "a measured one from the Crystallography Open Database"}, "ground_state": {"method": "r²SCAN+rVV10", "program": "dft", "energy_above_hull_meV_per_atom": 184, "magnetic_order": "none"}, "notes_on_the_results": {"notes": ["The remaining notes are on the crystal's structure and ground state.", "Its volume ends 7% smaller than in the measured structure from which it began. The calculation leaves out thermal and zero-point expansion."], "on_the_method": {"known_error": "We have no test on bands as narrow as its electrons' and holes', whose masses depend strongly on the functional, and whose real carriers often hop as small polarons."}}, "run_times": {"this_property": ["r²SCAN+rVV10 single point with band energies, 5 runs (62 atoms, 18 k-points): from 16 s (bands at 33 k-points) to 75 s (bands at 320 k-points) on 16 vCPUs (AMD EPYC), summing to 4.4 min.", "BoltzTraP2, band interpolation and Boltzmann transport (62 atoms, 5 bands, 354 irreducible k-points): 3 s on 4 vCPUs (AMD EPYC).", "Together these used 70 vCPU-minutes."]}}